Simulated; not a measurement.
{"step": "N2O* → N2* + O*", "covered_by": "PhEt*, 2 in the cell, or 1.3 a nm²", "abbreviations": {"PhEt": "ethylbenzene, C8H10"}, "face": "Ru(0001)", "about": "Part of a network of reactions for the thermal atomic layer deposition of Ru on itself. The slab was cut from the crystal at rev-vdW-DF2's lattice (a = 2.711, c = 4.276 Å), and is 6.4 Å thick, with its lowest 50% of atoms held. In rev-vdW-DF2's tests of this slab with Cl, CO and an adatom, a finer k-mesh than the energies' moved an energy of adsorption by up to 0.01 eV (0.5%), a wider cell (where the site was the same) by 0.01 eV (0.6%), and more held layers by 0.07 eV (3.3%), where the percentages are of those energies' mean size.", "method": "Plane-wave PAW DFT in our DFT code. rev-vdW-DF2 made the structures and vibrations, from starts that learned potentials proposed, and r²SCAN+rVV10, optB88-vdW and RPBE are single points on those structures. optB88-vdW is close kin to rev-vdW-DF2, so their agreement shows little. RPBE has no dispersion, so it binds large fragments too weakly, to the slab and to each other. A star marks what is adsorbed. Energies are electronic, with no zero-point energy unless they say so. PET-MAD ran with D3 dispersion. The slab is Ru100, with its lowest 50 atoms held, in a cell of 1.59 nm² by 25 Å, with a dipole correction. Its k-mesh is 2×2 shifted for structures and 3×3 shifted for energies, which are extrapolated from a Gaussian smearing of 0.2 eV. Each energy had a search for lower electronic states. rev-vdW-DF2's also tested for a magnet, and the other methods have spin only where it found one. In a bond or a structure the slab's atoms are marked (s) and the layer's (l), and z is from the slab's highest atom under the layer alone. Atoms count as bonded within 1.22 times the sum of their covalent radii plus 0.1 Å, and hollows of different stacking aren't told apart. Wavenumbers are with the slab held still, so by the reduced mass the stretch of a bond to one of its atoms is too low, by up to about half where that atom is much the lighter. The layer is held still too, so the stretch of a heavy atom's bond to one of its light atoms can be several times too low. The layer's copies are spectators, and whatever the equation names is added to them. Every structure has that same count, which stay whole on the slab but are arranged anew, and its energy is taken against the layer alone, as its own search arranged it, which needn't be the lowest way. What is added can squeeze the spectators into the rest of a small cell, which can cost more than on a wide face at this coverage. Only a metal atom that is added, bare or in a complex, may bond to spectators, and not if one of its ligands is their like. Any other bond to one counts as another species, and so as another step. Whether such a layer would form, or last at a process's temperature, isn't tested here. Each reactant and product is at its lowest found, in a cell of its own with the whole layer. But N2O* was sought by landing the free molecule, so a lower form may lie behind a barrier. A path may pass through such a form, and the values still count from the given one.", "the_layer_alone_in_rev-vdW-DF2": {"copies_by_their_bonds": {"C to 1 Ru (×5)": 2}}, "search": "The learned potential PET-MAD began 18 scans and 40 guesses with the bonds half made, tried tops in 112 further arrangements of the spectators, and refined the lowest. DFT tried 3 of its lowest paths, and a lower one may exist. Moves between sites, of the spectators too, are taken to be faster than the step.", "known_errors": ["Against 15 barriers of small molecules on Ru, Rh, Ir and NiAl, derived from measurements (three are those of functionals that match molecular beams, one of them RPBE), the mean absolute error was 0.41 eV (46% of the mean size) in rev-vdW-DF2, 0.50 (55%) in r²SCAN+rVV10, 0.35 (39%) in optB88-vdW and 0.16 (18%) in RPBE. On average rev-vdW-DF2 put the 7 from the gas 0.56 eV (77%) too low, the 5 splittings on the surface 0.29 eV (31%) too low and the 3 recombinations 0.28 eV (22%) too high. In rev-vdW-DF2, 29 differences between them of over 0.2 eV (0.87 on average) were 58% off, and 86% had the right sign. So rev-vdW-DF2 missed our pass mark (0.2 eV and 25%, with differences under 50% off and 85% right in sign). RPBE met it. Trends between faces are barely tested. No measured case had a halogen, a precursor or a large ligand, or was on Mo or a silicide.", "That check is of clean faces. Among spectators only two values were checked, water's binding among O on Ru and CO's barrier to burning among O on Rh (with 0.44 of a layer, against the measured 0.5), and the mean absolute error was 0.18 eV (20% of the mean size) in rev-vdW-DF2, 0.33 (37%) in r²SCAN+rVV10, 0.18 (21%) in optB88-vdW and 0.27 (30%) in RPBE. These are too few for a pass.", "A lower arrangement may exist. A fragment that is no step's reactant has seldom had such a start.", "Of 161 random states and tops on covered faces, a search twice as long from another seed found one lower by over 0.1 eV for 29 (18%), by 1.12 eV at most, and only a higher one for 25. It found one for 1 of the 2 that had none.", "In 14 random cases with no spin in the narrower cells, VASP's r²SCAN+rVV10 gave the saddles' heights over their two ends within 0.008 eV of this program's on average (1.0% of their mean size), and 0.04 eV at worst."], "outcome": "The top is a saddle that was converged on DFT's forces, with a negative curvature along its mode. DFT relaxations from its two sides gave the structures before and after it. Those could stop at 0.05 eV/Å, so either may be a shelf and no true minimum.", "top_above_the_reactants_eV": {"covered": {"rev-vdW-DF2": 0.15, "r²SCAN+rVV10": 0.18, "optB88-vdW": 0.12, "RPBE": 0.34, "range": "0.22 eV, 111% of their mean size (0.06 eV without RPBE)"}}, "top_above_the_free_molecule_eV": {"covered": {"rev-vdW-DF2": -1.3, "r²SCAN+rVV10": -1.48, "optB88-vdW": -1.33, "RPBE": -0.01, "range": "1.47 eV, 143% of their mean size (0.18 eV without RPBE)", "signs": "too near zero to tell"}, "clean": {"rev-vdW-DF2": -1.21, "r²SCAN+rVV10": -1.44, "optB88-vdW": -1.17, "RPBE": -0.12}}, "top_above_the_products_eV": {"covered": {"rev-vdW-DF2": 2.79, "r²SCAN+rVV10": 2.96, "optB88-vdW": 2.87, "RPBE": 3.21, "range": "0.42 eV, 14% of their mean size (0.17 eV without RPBE)"}, "clean": {"rev-vdW-DF2": 2.87, "r²SCAN+rVV10": 3.02, "optB88-vdW": 2.99, "RPBE": 3.12}}, "reaction_energy_eV": {"covered": {"rev-vdW-DF2": -2.63, "r²SCAN+rVV10": -2.78, "optB88-vdW": -2.75, "RPBE": -2.87, "range": "0.24 eV, 9% of their mean size (0.15 eV without RPBE)", "signs": "agree"}}, "rise_of_the_top_from_the_clean_face_eV": {"rev-vdW-DF2": -0.09, "r²SCAN+rVV10": -0.04, "optB88-vdW": -0.16, "RPBE": 0.12, "range": "0.28 eV, 273% of their mean size (0.12 eV without RPBE)", "signs": "differ, but only by RPBE's"}, "entrance": "PET-MAD pressed the molecule through the layer onto the slab and lifted it off in several ways, and DFT relaxed only the highest point of the lowest one or two, with the height of its centre held and springs that keep its bonds from stretching far, which can raise it. A point whose layer then moved by over 0.8 Å is passed over, so the easiest way in may be lower. It lay 6.5 Å from the slab, and at -0.05 eV against the free molecule in rev-vdW-DF2. So no clear barrier over the gas was seen, but the potential may hide one further in. The layer moved by up to 0.4 Å in that relaxation, so a point further in may lie higher.", "rates": {"about": "By transition-state theory, at kT/h over the highest in free energy of the top and the two sides, with no tunnelling, diffusion or count of equivalent paths. Where two fragments meet, a constant is per site, and is to be multiplied by both coverages. The adsorbate's atoms vibrate harmonically on a rigid slab, with imaginary modes and those under 50 cm⁻¹ raised to that, which understates the entropy of what is loosely bound. They leave out the layer's own vibrations and the entropy of its arrangements.", "°C": [200, 300, 400], "forward": {"rev-vdW-DF2_zero_point_change_to_the_top_eV": -0.03, "rev-vdW-DF2_prefactor_over_the_top_at_300_°C_per_s": "1.3e+13", "log10_rate_constant_per_s": {"rev-vdW-DF2": [11.8, 12.1, 12.3], "r²SCAN+rVV10": [11.5, 11.8, 12.1], "optB88-vdW": [12.2, 12.4, 12.5], "RPBE": [9.8, 10.4, 10.8], "range": [2.4, 2.0, 1.7], "range_without_RPBE": [0.7, 0.6, 0.4]}}, "backward": {"rev-vdW-DF2_zero_point_change_to_the_top_eV": -0.06, "rev-vdW-DF2_prefactor_over_the_top_at_300_°C_per_s": "1.9e+12", "log10_rate_constant_per_s": {"rev-vdW-DF2": [-16.8, -11.7, -8.1], "r²SCAN+rVV10": [-18.6, -13.2, -9.4], "optB88-vdW": [-17.6, -12.4, -8.7], "RPBE": [-21.3, -15.4, -11.3], "range": [4.5, 3.7, 3.2], "range_without_RPBE": [1.8, 1.5, 1.3]}}, "from_the_gas": {"about": "Of an ideal gas that is trapped at every collision, and then either leaves or takes this step, on 15 sites a nm². It assumes a free way to where the path begins, which may be a ready hole in the layer, so the real chance may be orders of magnitude lower.", "collisions_per_site_and_s_at_10_Pa": [12000.0, 11000.0, 10000.0], "log10_chance_per_collision_if_the_way_in_is_free": {"rev-vdW-DF2": [0.0, 0.0, 0.0], "r²SCAN+rVV10": [0.0, 0.0, 0.0], "optB88-vdW": [0.0, 0.0, 0.0], "RPBE": [-3.1, -3.2, -3.2], "range": [3.1, 3.2, 3.2], "range_without_RPBE": [0.0, 0.0, 0.0]}}}, "in_rev-vdW-DF2": {"apart": {"N2O*": "N to 3 Ru; N to 1 Ru; O to 1 Ru", "N2*": "N to 1 Ru", "O*": "O to 3 Ru"}, "along_the_path": {"before": {"eV_against_the_top_on_the_structures_mesh": -0.13, "parting_N2–O3_Å": 1.39, "bonded": "N to 3 Ru; N to 1 Ru; O to 1 Ru"}, "top": {"eV_against_the_top_on_the_structures_mesh": 0.0, "parting_N2–O3_Å": 1.68, "bonded": "N to 3 Ru; N to 1 Ru; O to 1 Ru"}, "after": {"eV_against_the_top_on_the_structures_mesh": -1.83, "parting_N2–O3_Å": 3.61, "bonded": "N to 3 Ru; N to 1 Ru; O to 3 Ru"}}, "at_the_top": {"bonds_to_the_slab_Å": {"N1–Ru(s)": [2.02, 2.1, 2.17], "N2–Ru(s)": [2.16], "O3–Ru(s)": [1.93]}, "own_bonds_Å": {"N1–N2": 1.29, "N2–O3": 1.68}, "bader_charge_e": -1.3, "bader_charges_e": {"N1": -0.57, "N2": -0.09, "O3": -0.64}, "work_function_eV": {"the_layer_alone": 3.92, "with_it": 4.07}, "wavenumbers_cm-1": "438i 101 191 270 384 399 505 581 1112", "to_the_nearest_spectators_Å": ["O3–H(l) 2.69", "N2–H(l) 3.13"], "structure_Å": "N1 0.00 0.00 1.29; N2 -0.26 1.06 1.96; O3 -1.91 1.33 1.88; Ru(s) -1.23 -0.87 -0.05; Ru(s) 1.57 -0.81 0.03; Ru(s) 0.22 1.59 -0.07; Ru(s) -2.44 1.53 0.03; H(l) -4.49 0.90 2.50; H(l) 1.52 3.63 2.15"}}, "notes": ["Some of the clean face's values are from a cell of another width."], "run_times": ["a search for a fragment's layers with the learned potential PET-MAD (208 atoms): 3,954 s on 16 vCPUs (AMD EPYC).", "anneals by molecular dynamics, and relaxations with a learned potential, and not DFT (136 atoms): 114 s on one shared H100.", "relaxations with a learned potential, and not DFT (136 atoms): 2 s on one shared H100.", "rev-vdW-DF2 relaxation of a slab in our DFT code, 4 runs (136 atoms): 252 to 344 s each on 16 vCPUs (AMD EPYC).", "rev-vdW-DF2 single point on a slab in our DFT code, with a search for lower electronic states, 3 runs (136 to 139 atoms): 80 to 1,987 s each on 16 vCPUs (AMD EPYC, Intel Xeon).", "a search for a fragment's poses with the learned potential PET-MAD (103 atoms): 631 s on 16 vCPUs (AMD EPYC).", "a search for a step's saddles with the learned potential PET-MAD, 2 runs (103 to 139 atoms): 1,163 to 4,227 s each on 16 vCPUs (Intel Xeon).", "a search for a fragment's poses among spectators with the learned potential PET-MAD (139 atoms): 1,097 s on 16 vCPUs (Intel Xeon).", "rev-vdW-DF2 search for a saddle and its ends in our DFT code, with the learned potential PET-MAD choosing the steps (139 atoms): 2,194 s on 16 vCPUs (Intel Xeon).", "r²SCAN+rVV10 single point on a slab in our DFT code, with a search for lower electronic states, 2 runs (136 to 139 atoms): 437 to 549 s each on 16 vCPUs (AMD EPYC).", "optB88-vdW single point on a slab in our DFT code, with a search for lower electronic states, 2 runs (136 to 139 atoms): 120 to 139 s each on 16 vCPUs (AMD EPYC).", "RPBE single point on a slab in our DFT code, with a search for lower electronic states, 2 runs (136 to 139 atoms): 109 to 139 s each on 16 vCPUs (AMD EPYC).", "rev-vdW-DF2 force constants of an adsorbate by finite differences in our DFT code (139 atoms): 2,680 s on 16 vCPUs (Intel Xeon)."]}